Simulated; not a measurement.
{"formula": "Ba3SiBr2", "space_group": "C2/m", "property": "band gap", "method": {"name": "HSE06, without phonons or spin–orbit coupling, but for the values that name the coupling", "program": "dft", "known_error": "In our tests on 27 semiconductors to which it gave under 1 eV, HSE06 missed the measured gap by 0.2 eV on average."}, "notes": ["HSE06's band edges were sought on its k-mesh, at points where the ground state's bands lie at or near their edges, and where its own levels pointed to a narrower gap. So a place that symmetry doesn't fix is usually taken from those bands, and is only rough.", "Coordinates of k are in the reciprocal axes of the conventional cell."], "structure": {"cell": {"a": 8.362, "b": 14.45, "c": 8.211, "beta": 109.58}, "sites": [["Ba", "4i", 0.2787, 0, 0.775], ["Ba", "8j", 0.2459, 0.3226, 0.7697], ["Si", "4g", 0, 0.332, 0], ["Br", "2a", 0, 0, 0], ["Br", "2d", 0, 0.5, 0.5], ["Br", "4h", 0, 0.1567, 0.5]], "relaxed_in": "r²SCAN+rVV10", "starting_structure": "a calculated one from the Alexandria database"}, "values": {"band_gap_eV": 0.51, "gap_type": "indirect", "valence_top_at": "near k = (0.67, 0, −0.33)", "conduction_bottom_at": "zone-boundary point k = (0.5, 0.5, −0.5)", "least_direct_gap_eV": 0.66, "least_direct_gap_at": "near k = (0.57, 0.29, −0.46)", "band_gap_with_spin_orbit_eV": 0.51}, "ground_state": {"method": "r²SCAN+rVV10", "program": "dft", "energy_above_hull_meV_per_atom": 0, "band_gap_eV": 0.22, "magnetic_order": "none"}, "notes_on_the_results": {"notes": ["Spin–orbit coupling doesn't change the gap in r²SCAN on this structure, and so is taken not to change HSE06's."]}, "run_times": {"this_property": ["HSE06 single point with band energies, 2 runs (12 atoms, 36 k-points): 29 s (bands at 6 k-points) and 38 s (bands at 14 k-points) on 32 vCPUs (Intel Xeon).", "r²SCAN single point, 2 runs (12 atoms): 17 s (3×3×3 k-mesh) and 37 s (100 k-points) on 4 vCPUs (Intel Xeon).", "r²SCAN single point with band energies, 3 runs (12 atoms, 60 k-points): from 8 s (bands at 34 k-points) to 30 s (bands at 120 k-points) on 16 vCPUs (Intel Xeon), summing to 52 s.", "r²SCAN+SOC single point with band energies (12 atoms, 36 k-points, with a search for the band edges over many further k-points): 21 s on 16 vCPUs (Intel Xeon).", "Together these used 59 vCPU-minutes.", "Of these, the runs added for a study of the band edges with spin–orbit coupling (methods run: r²SCAN, r²SCAN+SOC) used 23 vCPU-minutes.", "A calculation may also rest on runs that weren't added for it."]}}